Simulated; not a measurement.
{"formula": "MnSc2ZrS6", "space_group": "R3", "property": "band gap", "method": {"name": "HSE06, without phonons or spin–orbit coupling", "program": "dft", "known_error": "In our tests on eight chalcogenides of divalent manganese, HSE06 missed the measured gap by 0.3 eV on average, and was about 1 eV too narrow in the one oxide."}, "notes": ["Whether the gap is direct is judged in the zone of the magnetic cell, which is twice as large as the crystal's primitive cell and folds its bands.", "The remaining notes are on the crystal's structure and ground state.", "r²SCAN can choose the wrong magnetic order, or give one to a crystal that really has none."], "values": {"band_gap_eV": 2.26, "gap_type": "indirect", "least_direct_gap_eV": 2.38}, "structure": {"cell": {"a": 6.429, "c": 17.606}, "sites": [["Mn", "3a", 0, 0, 0], ["Sc", "3a", 0, 0, 0.1949], ["Sc", "3a", 0, 0, 0.6965], ["Zr", "3a", 0, 0, 0.5048], ["S", "9b", -0.0028, 0.3084, 0.6009], ["S", "9b", 0.006, 0.6918, 0.1]], "relaxed_in": "r²SCAN", "starting_structure": "a calculated one from the Alexandria database"}, "ground_state": {"method": "r²SCAN", "program": "dft", "energy_above_hull_meV_per_atom": 56, "band_gap_eV": 1.46, "magnetic_order": "antiferromagnetic"}, "run_times": {"this_property": ["HSE06 single point with band energies (20 atoms, 18 k-points, bands at 9 k-points, spin-polarised): 1.9 min on 16 vCPUs (AMD EPYC)."]}}